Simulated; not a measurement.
{"formula": "Ir2Se3", "space_group": "R-3c", "property": "refractive index and optical absorption", "method": {"name": "r²SCAN by independent particles, moved to HSE06's gap, without excitons, local fields, phonons or spin–orbit coupling", "program": "dft", "known_error": "In our tests on 54 crystals with direct gaps over 1.2 eV, it missed the refractive index measured below the gap by 3% on average, while Abbe numbers were about a quarter too high, and absorption near the edge was often only half the measured."}, "notes": ["If p, d or f levels of Ir form a band edge, spin–orbit coupling mixes them, which can brighten a weak or forbidden transition, though not one that parity forbids, and can shrink the spread between polarisations.", "The onsets share the error of HSE06's gap. In our tests on nine compounds of Pd, Pt or Ir without moments, none an oxide, fluoride or chloride, HSE06 missed the measured gap by 0.3 eV on average, either way.", "Coordinates of k are in the reciprocal axes of the conventional cell."], "caution": "Some of these results are doubtful; see the notes after them.", "structure": {"cell": {"a": 6.32, "c": 16.554}, "sites": [["Ir", "12c", 0, 0, 0.1485], ["Se", "18e", 0.2967, 0, 0.25]], "relaxed_in": "r²SCAN", "starting_structure": "a calculated one from the Alexandria database"}, "values": {"refractive_index_at_long_wavelengths": 4.08, "electronic_permittivity": 16.7, "refractive_index_at_589_nm": 5.36, "refractive_index_at_589_nm_by_polarisation": {"across c": 5.42, "along c": 5.24}, "birefringence_at_long_wavelengths": 0.015, "birefringence_at_589_nm": 0.175, "abbe_number": null, "onset_of_direct_absorption_at_1_per_μm_eV": 1.52, "onset_above_band_gap_eV": 0.36, "onset_of_direct_absorption_at_10_per_μm_eV": 1.9, "direct_absorption_at_589_nm_per_μm": 28, "efficiency_of_an_ideal_solar_cell_0.5_μm_thick_by_direct_absorption_percent": 21.9}, "ground_state": {"method": "r²SCAN", "program": "dft", "energy_above_hull_meV_per_atom": 47, "magnetic_order": "none"}, "notes_on_the_results": {"notes": ["Every transition is moved up by 0.58 eV, which makes the least direct gap 1.52 eV, as in HSE06. The band gap in HSE06 is 1.15 eV, and without phonons nothing is absorbed between the two.", "The transition across r²SCAN's least direct gap, at a point near k = (0, 0.33, 0.87), is weak: its Kane energy 2|p|²/m is 0.22 eV, as a mean over polarisations (0.33 across c and 0.00 along c). The first transition at that point whose mean Kane energy is 1 eV or more lies 1.10 eV higher.", "Some polarisation reaches 1 per μm at 1.52 eV, and at 1.64 eV all of them do, a spread of 0.12 eV. By axis, it is first reached at 1.52 eV across c and 1.64 eV along c.", "Up to 9 eV, the mean ε₂, smoothed by 0.1 eV, has peaks of 21 at 2.4 eV and 21 at 3.3 eV.", "Light of 589 nm lies above the direct gap, so the index there is the real part of a complex one, which we haven't tested and which can change fast with the wavelength. The mean index doesn't rise from 656 nm to 486, where it is 5.37 and 4.45, so it has no Abbe number.", "Sunlight (AM1.5G) offers 42.2 mA/cm² above the band gap of 1.15 eV, of which a film 500 nm thick on a mirror, with no reflection at its front, absorbs 28.0 by direct transitions. With only the radiative loss of a perfect absorber with that gap, a film's efficiency would be 21.9%. With so indirect a gap a real film also absorbs with a phonon's help, as silicon does, and could be far more efficient.", "Spin–orbit coupling, which is left out, narrows the least direct gap by 0.20 eV, and may move the onsets by as much.", "The remaining notes are on the crystal's structure and ground state.", "At its size, the gap in r²SCAN is typically 20 to 40% too narrow, by our tests, and can be under half the real one."]}, "run_times": {"this_property": ["HSE06 single point with band energies (10 atoms, 108 k-points, bands at 2 k-points): 38 s on 16 vCPUs (AMD EPYC).", "r²SCAN single point with independent-particle optics (10 atoms, 6×6×6 k-mesh, 140 bands, k·p interpolation between the k-points): 45 s on 4 vCPUs (AMD EPYC).", "r²SCAN single point with independent-particle optics (10 atoms, 6×6×6 k-mesh, 1 k-point for the optics, 35 empty bands): 13 s on 4 vCPUs (AMD EPYC).", "Together these used 14 vCPU-minutes."]}}